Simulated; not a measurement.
{"formula": "KAl3(SO4)2(OH)6", "space_group": "R-3m", "property": "relaxed structure and ground state", "method": {"name": "BLYP", "program": "dft", "in_general": "The crystal is relaxed with density functional theory in a plane-wave PAW code, using BLYP, a GGA functional, with spin. DFT starts from a learned potential's guess (PET-MAD or PET-OMat) where that lies near the starting structure, and from the starting structure too where the guess goes far. A few collinear magnetic orders are tried wherever a moment survives, and the relaxation keeps the starting symmetry unless such an order lowers it. All this is at 0 K, for perfectly ordered crystals, without zero-point energy, spin–orbit coupling, a Hubbard U or long-range dispersion forces."}, "values": {"volume_Å3_per_atom": 10.19, "density_g_per_cm3": 2.6, "formation_energy_eV_per_atom": -1.823, "band_gap_eV": 5.34, "least_direct_gap_eV": 5.79, "magnetic_order": "none"}, "structure": {"cell": {"a": 7.117, "c": 18.109}, "sites": [["K", "3a", 0, 0, 0], ["Al", "9d", 0.5, 0, 0.5], ["H", "18h", 0.1395, 0.8605, 0.5539], ["S", "6c", 0, 0, 0.2991], ["O", "6c", 0, 0, 0.3803], ["O", "18h", 0.1149, 0.8851, 0.7299], ["O", "18h", 0.1261, 0.8739, 0.1405]], "relaxed_in": "BLYP", "starting_structure": "a measured one from the Crystallography Open Database", "before_relaxation": {"space_group": "R-3m", "cell": {"a": 7.02, "c": 17.223}, "sites": [["K", "3a", 0, 0, 0], ["Al", "9d", 0.5, 0, 0.5], ["H", "18h", 0.1593, 0.8407, 0.5467], ["S", "6c", 0, 0, 0.3029], ["O", "6c", 0, 0, 0.3871], ["O", "18h", 0.1155, 0.8845, 0.7266], ["O", "18h", 0.1259, 0.8741, 0.1426]]}}, "measured": ["Measured at an unlisted temperature: a = 7.020 Å and c = 17.223 Å (Neues Jahrbuch für Mineralogie, Monatshefte, page 406, 1976; COD 9009284). The relaxed volume is 8.1% larger. In the measured cell, the relaxed fractional coordinates put every atom but H within 0.12 Å of its measured place, and every H within 0.28 Å. A measured place of H is often rough, above all where it was found with X-rays, which hardly see H and put it too near the atom that it is bonded to."], "notes_on_the_results": {"notes": ["Relaxed KAl₃(SO₄)₂(OH)₆: space group R-3m, 26 atoms in the primitive cell, 10.19 Å³ per atom, 2.60 g/cm³", "Neighbours: K has 12 O (6 at 2.93 and 6 at 2.98 Å). Al has 6 O (4 at 1.92 and 2 at 1.98 Å) [AlO₆ octahedron]. H has 1 O at 0.98 Å, and faces 1 O at 2.09 Å (O–H···O 176°). S has 4 O (1 at 1.47 and 3 at 1.51 Å). O1 has 1 S at 1.47 Å. O2 has 1 S at 1.51 Å, 1 Al at 1.98 Å (S–O–Al 129°) and 1 K at 2.93 Å. O3 has 1 H at 0.98 Å, 2 Al at 1.92 Å (Al–O–Al 137°) and 1 K at 2.98 Å. The shortest Al–Al distance is 3.56 Å and K–Al 3.65 Å.", "DFT ends in this structure both from the starting structure and from a learned potential's guess.", "Formation energy: −1.823 eV per atom, from bcc K (space group Im-3m), fcc Al (space group Fm-3m), H₂ molecules, orthorhombic S₈ (space group Fddd) and O₂ molecules.", "Magnetism: no moments survive from a start with parallel spins.", "Band gap (BLYP): 5.34 eV, indirect, from the zone-boundary point k = (0.5, 0, 0.5) to Γ. The least direct gap is 5.79 eV, at a point near k = (0.07, 0, 0.07). Here k is in the reciprocal axes of the conventional cell."]}, "run_times": {"this_calculation": ["BLYP single point, 3 runs (26 atoms): from 8 s (162 k-points) to 12 s (50 k-points, spin-polarised) on 4 vCPUs (AMD EPYC), summing to 31 s.", "BLYP relaxation, 2 runs (26 atoms): 15 s (3×3×3 k-mesh, 12 steps) and 17 s (50 k-points, 10 steps) on 4 vCPUs (AMD EPYC).", "BLYP single point with band energies, 4 runs (26 atoms, 50 k-points): from 6 s (bands at 15 k-points) to 8 s (bands at 8 k-points) on 4 vCPUs (AMD EPYC), summing to 29 s.", "Together these used 6.1 vCPU-minutes."]}}